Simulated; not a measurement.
{"formula": "C13H13AgN6O4", "space_group": "P-1", "property": "Bader charges", "method": {"name": "r²SCAN+rVV10, with Bader's analysis of the density", "program": "our DFT code", "known_error": "In our tests on over 100 crystals, our DFT code's and VASP's mean charges of an element differed by 0.01 e in the median, and by about 0.3 e at most, in perchlorates, where our DFT code's match a calculation with all the electrons."}, "notes": ["Sites are numbered by element in the order of the structure's list, and are given only where an element's atoms differ by 0.05 e or more.", "A Bader charge is not an oxidation state: in a salt it's usually smaller, and in an alloy it also counts how the atoms share the space.", "Our own script averages the atoms' charges, and gives any maximum of the density on a bond between two like atoms of a non-metal or metalloid to those atoms.", "The remaining notes are on the crystal's structure and ground state.", "r²SCAN+rVV10 puts Cu's and Ag's filled d levels too high, so such a compound's gap is typically 0.6 to 1.1 eV too narrow, and can close."], "structure": {"cell": {"a": 7.068, "b": 7.859, "c": 13.553, "alpha": 80.67, "beta": 78.21, "gamma": 72.59}, "sites": [["Ag", "2i", 0.0148, 0.477, 0.3973], ["C", "2i", 0.0642, 0.8416, 0.8757], ["C", "2i", 0.0889, 0.1293, 0.1929], ["C", "2i", 0.0954, 0.9368, 0.6325], ["C", "2i", 0.1034, 0.0938, 0.5708], ["C", "2i", 0.1202, 0.8318, 0.2996], ["C", "2i", 0.117, 0.6764, 0.9337], ["C", "2i", 0.151, 0.9754, 0.8834], ["C", "2i", 0.2399, 0.0825, 0.4774], ["C", "2i", 0.2538, 0.6458, -0.0006], ["C", "2i", 0.2899, 0.9437, 0.9482], ["C", "2i", 0.3267, 0.7627, 0.5291], ["C", "2i", 0.3418, 0.7789, 0.0066], ["C", "2i", 0.4284, 0.3286, 0.2641], ["O", "2i", 0.1002, 0.4234, 0.7707], ["O", "2i", 0.3426, 0.3462, 0.645], ["O", "2i", 0.4034, 0.1703, 0.3272], ["O", "2i", 0.4045, 0.2946, 0.7996], ["N", "2i", 0.0322, 0.7626, 0.386], ["N", "2i", 0.0486, 0.0131, 0.2852], ["N", "2i", 0.2011, 0.7671, 0.6141], ["N", "2i", 0.2555, 0.221, 0.4126], ["N", "2i", 0.2834, 0.3545, 0.7396], ["N", "2i", 0.3522, 0.9077, 0.4637], ["H", "2i", 0.0852, 0.2578, 0.2149], ["H", "2i", 0.0556, 0.57, 0.9246], ["H", "2i", 0.1099, 0.106, 0.8402], ["H", "2i", 0.2414, 0.0674, 0.1557], ["H", "2i", 0.2385, 0.7574, 0.246], ["H", "2i", 0.2892, 0.4025, 0.2349], ["H", "2i", 0.2951, 0.5163, 0.0436], ["H", "2i", 0.3557, 0.0498, 0.9526], ["H", "2i", 0.4214, 0.6357, 0.5048], ["H", "2i", 0.4512, 0.7527, 0.0567], ["H", "2i", 0.4546, 0.88, 0.3993], ["H", "2i", 0.472, 0.4148, 0.3057], ["H", "2i", 0.4523, 0.7174, 0.7982]], "relaxed_in": "r²SCAN+rVV10", "starting_structure": "a measured one from the Crystallography Open Database"}, "values": {"mean_charges_e": {"Ag": 0.65, "C": 0.42, "O": -0.62, "N": -0.84, "H": 0.11}, "charges_of_unlike_sites_e": {"C1": -0.04, "C2": 0.35, "C3": 0.97, "C4": 0.51, "C5": 1.07, "C6": -0.04, "C7": -0.04, "C8": 1.13, "C9": -0.04, "C10": -0.04, "C11": 1.21, "C12": -0.06, "C13": 0.44, "O1": -0.58, "O2": -0.62, "O3": -0.75, "O4": -0.55, "N1": -1.26, "N2": -1.33, "N3": -1.29, "N4": -0.71, "N5": 0.88, "N6": -1.32, "H1": 0.09, "H2": 0.08, "H3": 0.07, "H4": 0.07, "H5": 0.17, "H6": 0.02, "H7": 0.05, "H8": 0.05, "H9": 0.13, "H10": 0.07, "H11": 0.52, "H12": 0.05, "H13": 0.09}, "mean_basin_volumes_Å3": {"Ag": 19.6, "C": 9.2, "O": 15.4, "N": 11.2, "H": 6.0}}, "ground_state": {"method": "r²SCAN+rVV10", "program": "our DFT code", "energy_above_hull_meV_per_atom": 372, "magnetic_order": "none"}, "run_times": {"this_property": ["Our DFT code, r²SCAN+rVV10 single point with Bader charges (74 atoms, 60 k-points): 52 s on 16 vCPUs (Intel Xeon)."]}}